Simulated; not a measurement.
{"formula": "Na2BiSbO4", "space_group": "C2", "property": "relaxed structure and formation energy", "method": {"name": "r²SCAN", "program": "dft", "known_error": "On oxides and halides in our tests, it missed measured formation enthalpies by 0.07 eV per atom and volumes by 1% on average. Its competing phases and elements may have used any of our builds. Put on one zero, their energies agreed within 0.13 meV per atom in nine of ten, but about one magnetic run in fifty ended in another state."}, "notes": ["A learned potential took the relaxation's first steps, and DFT finished it. No distortion of lower symmetry was looked for, except any that an order of spins or orbitals brings, so the crystal may be unstable against one.", "The values with spin–orbit coupling rest on a further run, with no atom moved. All the others leave it out. In our tests on four compounds of Pb, formation energies lay 0.12 eV per atom below measured enthalpies on average without the coupling, and 0.03 below with it.", "The hull is built from a list of measured and predicted phases of these elements, in the same method. Most of those were relaxed by a learned potential and then loosely by DFT, which in a few left the potential's cell as it was.", "Without spin–orbit coupling, which lowers free atoms of Tl, Pb, Bi and Po, the cohesive energy is too high.", "A label such as Na1 counts that element's sites, in the structure's order.", "The formation energy is relative to bcc Na, rhombohedral Bi, rhombohedral Sb and O₂ molecules.", "Our list of phases has no other structure of this formula, so none was compared.", "The gap in r²SCAN is typically 20 to 30% too narrow, by our tests.", "With spin–orbit coupling a gap in r²SCAN is usually too narrow, so it needn't be nearer the real one than the gap without."], "values": {"formation_energy_eV_per_atom": -1.55, "energy_above_hull_meV_per_atom": 57, "cohesive_energy_eV_per_atom": 3.84, "band_gap_eV": 1.53, "gap_is_direct": true, "least_direct_gap_eV": 1.53, "density_g_per_cm3": 5.92, "volume_Å3_per_atom": 15.45, "magnetic_order": "none", "formation_energy_with_spin_orbit_eV_per_atom": -1.499, "band_gap_with_spin_orbit_eV": 1.41, "least_direct_gap_with_spin_orbit_eV": 1.46, "dimensions_of_bonding": 3, "is_polar": true, "nearest_neighbours_Å": {"Sb–O": 1.96, "Bi–O": 2.11, "Na–O": 2.31}, "neighbours": {"Na1": "6 O (2 at 2.31, 2 at 2.66 and 2 at 2.68 Å, the nearest two 152° apart)", "Na2": "6 O (2 at 2.33, 2 at 2.57 and 2 at 2.87 Å)", "Bi": "4 O (2 at 2.11 and 2 at 2.33 Å) [BiO₄, all to one side, with angles of 76, 89, 96 and 157°]", "Sb": "4 O (2 at 1.96 and 2 at 2.22 Å, the nearest two 101° apart) [SbO₄, all to one side, with angles of 82, 88, 101 and 164°]", "O1": "1 Sb at 1.96 Å, 3 Na (1 at 2.31, 1 at 2.57 and 1 at 2.87 Å) and 1 Bi at 2.33 Å", "O2": "1 Bi at 2.11 Å, 1 Sb at 2.22 Å and 3 Na (1 at 2.33, 1 at 2.66 and 1 at 2.68 Å)"}, "shortest_distances_of_other_pairs_Å": {"Bi–Sb": 3.33, "Na–Na": 3.39, "Na–Sb": 3.42, "Na–Bi": 3.43}, "lowest_mixture_of_other_formulas": [{"formula": "Na3SbO4", "space_group": "P2/c", "share_of_atoms": 0.5, "formation_energy_eV_per_atom": -1.829, "structure_is_from": "the Materials Project"}, {"formula": "NaSbO3", "space_group": "R-3", "share_of_atoms": 0.312, "formation_energy_eV_per_atom": -1.789, "structure_is_from": "the Materials Project"}, {"formula": "Bi2O3", "space_group": "P2_1/c", "share_of_atoms": 0.104, "formation_energy_eV_per_atom": -1.284, "structure_is_from": "the Materials Project"}, {"formula": "Bi", "share_of_atoms": 0.083}], "energy_above_that_mixture_meV_per_atom": 57}, "structure": {"cell": {"a": 7.497, "b": 7.384, "c": 5.721, "beta": 128.71}, "sites": [["Na", "2a", 0, 0, 0], ["Na", "2b", 0, 0.2464, 0.5], ["Bi", "2a", 0, 0.5149, 0], ["Sb", "2b", 0, 0.7466, 0.5], ["O", "4c", 0.2053, 0.5766, 0.5078], ["O", "4c", 0.2039, 0.7056, 0.989]], "relaxed_in": "r²SCAN", "before_relaxation": {"source": "a calculated one from the Open Quantum Materials Database", "space_group": "C2", "cell": {"a": 7.312, "b": 7.101, "c": 5.796, "beta": 127.76}, "sites": [["Na", "2a", 0, 0, 0], ["Na", "2b", 0, 0.2533, 0.5], ["Bi", "2a", 0, 0.5076, 0], ["Sb", "2b", 0, 0.7483, 0.5], ["O", "4c", 0.2077, 0.5645, 0.5044], ["O", "4c", 0.2103, 0.7114, 0.986]]}}, "notes_on_the_results": {"notes": ["Through its 6 O, Na1 shares edges with 4 Na, 1 Bi and 2 Sb, and corners with 4 Na (Na–O–Na 161°), 4 Bi and 2 Sb. Through its 6 O, Na2 shares edges with 4 Na, 2 Bi and 1 Sb, and corners with 4 Na (Na–O–Na 151°), 2 Bi and 4 Sb. Through its 4 O, Bi shares edges with 3 Na and 2 Sb, and corners with 6 Na. Through its 4 O, Sb shares edges with 3 Na and 2 Bi, and corners with 6 Na.", "No moments survive from a start with parallel spins.", "The band gap is direct, at the zone-boundary point k = (0, 1, 0). Here k is in the reciprocal axes of the conventional cell."]}, "run_times": {"relaxation_and_ground_state": ["The learned potential PET-MAD, first guess at the structure, which DFT may not use (8 atoms): 12 s on 4 vCPUs (AMD EPYC).", "r²SCAN single point, 3 runs (8 atoms): from 9 s (60 k-points) to 23 s (75 k-points, spin-polarised) on 4 vCPUs (Intel Xeon), summing to 52 s.", "r²SCAN relaxation (8 atoms, 75 k-points, 9 steps): 25 s on 4 vCPUs (Intel Xeon).", "r²SCAN single point with band energies, 2 runs (8 atoms, 75 k-points): 10 s (bands at 5 k-points) and 26 s (bands at 149 k-points) on 4 vCPUs (Intel Xeon).", "r²SCAN+SOC single point with band energies (8 atoms, 60 k-points, bands at 11 k-points): 19 s on 4 vCPUs (Intel Xeon).", "r²SCAN+SOC single point with band energies (8 atoms, 60 k-points, with a search for the band edges over many further k-points): 27 s on 4 vCPUs (Intel Xeon).", "Together these used 11 vCPU-minutes."]}}